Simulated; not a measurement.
{"material": "amorphous Si₅₆Al₂₃B₂₁ oxynitride with 40% N", "nominal_atomic_percent": {"Al": 9.26, "B": 8.46, "N": 23.89, "O": 35.84, "Si": 22.55}, "how_its_cells_were_made": "The learned potential PET-MAD-S 1.6 cooled 6 melts of about 98 atoms (starting temperature 4100 to 4500 K) at 110 to 120 K/ps, with its pressure corrected to DFT's, to 45% of their starting temperature, and then to 300 K in a few ps. VASP, in r²SCAN+rVV10 without spin, then relaxed each glass's atoms and volume at 0 K. Springs kept the hot anions from pairing. So fast a quench leaves more disorder than a real glass has, and the composition may really crystallise or unmix.", "caution": "Some of these results are doubtful; see the notes after them.", "cell": "Number 1 of 6. One cell's values scatter about the glass's.", "atoms_in_the_cell": {"Al": 9, "B": 8, "N": 23, "O": 35, "Si": 22}, "structure": {"method": "A learned potential's quench, last relaxed in r²SCAN+rVV10 by our DFT code.", "cubic_cell_side_angstrom": 10.321, "positions_angstrom": {"Al": [[2.75, 10.19, 3.54], [8.68, 0.12, 7.72], [5.45, 10.13, 3.52], [4.45, 7.41, 7.59], [1.75, 8.13, 7.49], [2.12, 2.2, 5.66], [9.31, 3.54, 0.54], [6.02, 5.32, 2.94], [3.87, 3.93, 7.76]], "B": [[5.57, 6.65, 5.4], [8.26, 5.22, 7.18], [8.18, 2.65, 7.78], [7.85, 0.91, 9.78], [3.81, 8.86, 1.39], [6.14, 7.84, 2.07], [0.14, 6.08, 6.37], [5.91, 5.0, 7.99]], "N": [[4.05, 3.56, 3.63], [4.77, 7.8, 1.49], [9.07, 6.26, 6.6], [8.04, 2.39, 9.28], [6.62, 8.96, 2.76], [6.95, 6.6, 2.0], [5.63, 3.68, 8.48], [9.49, 4.26, 4.16], [8.68, 3.83, 7.06], [0.73, 7.42, 5.99], [7.29, 10.28, 8.91], [1.2, 9.26, 8.78], [3.99, 10.08, 2.16], [3.25, 3.63, 6.09], [9.82, 5.18, 1.43], [5.34, 5.57, 4.68], [3.04, 2.18, 1.28], [0.72, 0.4, 0.99], [5.23, 0.35, 7.16], [6.86, 3.71, 3.29], [6.96, 0.06, 4.79], [9.15, 2.41, 2.07], [2.3, 0.66, 6.68]], "O": [[0.66, 6.45, 3.47], [5.14, 8.46, 8.75], [0.59, 5.99, 9.41], [7.47, 4.38, 0.29], [2.2, 1.38, 9.21], [5.43, 1.48, 2.79], [2.67, 6.78, 8.13], [5.67, 7.66, 6.15], [1.57, 3.99, 2.88], [5.73, 6.14, 9.96], [4.09, 10.2, 4.78], [4.8, 0.33, 10.06], [2.84, 6.11, 4.77], [2.66, 8.73, 0.65], [10.12, 1.04, 8.03], [5.78, 2.33, 5.34], [0.55, 2.98, 0.09], [2.26, 1.6, 3.85], [7.1, 5.62, 7.76], [0.39, 2.4, 5.7], [2.02, 8.66, 3.92], [2.59, 4.22, 8.85], [8.99, 9.06, 6.85], [4.75, 5.61, 7.51], [8.46, 6.7, 10.01], [9.16, 10.15, 3.03], [2.98, 6.12, 0.27], [4.74, 5.08, 1.8], [0.18, 7.98, 0.76], [3.33, 8.61, 6.74], [5.72, 2.39, 0.6], [0.73, 4.89, 6.27], [7.8, 1.57, 6.9], [8.34, 0.47, 0.63], [8.63, 8.07, 4.48]], "Si": [[5.63, 9.99, 8.78], [6.42, 1.01, 6.05], [1.17, 9.17, 0.2], [4.56, 1.22, 1.13], [9.49, 0.76, 1.74], [0.27, 4.98, 2.94], [5.55, 2.76, 3.78], [7.18, 6.05, 0.43], [1.68, 7.2, 4.47], [1.62, 1.82, 0.33], [6.53, 3.19, 9.82], [2.74, 2.88, 2.8], [3.77, 10.17, 6.41], [2.18, 5.68, 9.27], [9.94, 3.76, 5.79], [1.34, 0.53, 8.12], [9.24, 7.83, 5.93], [9.96, 6.51, 0.34], [8.44, 3.34, 3.22], [4.49, 6.27, 0.78], [3.76, 4.72, 4.89], [7.9, 9.38, 3.78]]}}, "density": {"method": "The volume that VASP's r²SCAN+rVV10 gave after the learned potential's quench.", "known_error": "It was 4% from the measured density (root mean square) in 45 oxide glasses and dense films.", "g_per_cm3": 2.76}, "thermal_conductivity": {"method": "Calculated by the harmonic theory of Allen and Feldman, in r²SCAN+rVV10 without spin, by our plane-wave PAW DFT code. That relaxed the cell's atoms again at its volume, to 0.003 eV/Å, and found its force constants by perturbation theory, at 500 eV and Γ. They were interpolated to 4×4×4 wavevectors, with the long-ranged forces of the Born charges. A mode's diffusivity sums its couplings to the others by the heat flux, and we gave that sum's delta function a Gaussian's standard deviation of 1.8 meV, which is four spacings of the lower half of the modes. The modes have Bose–Einstein statistics, and the structure is frozen at every temperature. Anharmonicity, the long free paths of sound waves, any electrons' heat and a film's interfaces are left out.", "known_error": "It usually reads low, and it failed its check on films. For about 55 bulk oxide glasses at room temperature, it gave a median 0.8 of the measured value, and 0.65 to 1.1 for eight in ten. About a quarter of those were measured as diffusivities, which we multiplied by our own heat capacities. For 19 oxide and nitride films the median was 0.8 too, but that range was 0.5 to 1.6, and it predicted the changes between one laboratory's films no better than assuming none. In–Zn and In–Ga–Zn oxides read 0.45 to 0.75, and no oxide of Hf or Zr could be checked. Other temperatures are nearly unchecked, and the cold values can be much lower still, as Si₃N₄'s was at 100 K.", "at_300_k_w_per_m_k": 1.14, "along_x_y_and_z_at_300_k_w_per_m_k": [1.15, 1.17, 1.11], "by_temperature_w_per_m_k": {"100 K": 0.467, "150 K": 0.713, "200 K": 0.899, "250 K": 1.04, "300 K": 1.14, "400 K": 1.29, "500 K": 1.38, "600 K": 1.43}}, "dielectric_response": {"method": "Perturbation theory in r²SCAN+rVV10 by our DFT code, on a shifted 2×2×2 mesh, with the ions' part from the harmonic modes at Γ. One soft mode can dominate that part in a cell.", "known_error": "These weren't themselves checked against measurements. In 356 oxide cells both constants were a median 2% above those of a method in VASP, whose static constant erred by about 25% against measured oxides. That one was 1.6 to 1.8 times too high for five of nine films with much La or Zr, and only 0.4 to 0.6 of the four highest measured constants, those of Nb₂O₅, SrTa₂O₆, LaLuO₃ and a bismuth borate.", "electronic_dielectric_constant": 3.08, "static_dielectric_constant": 6.29, "mean_born_charges_e": {"Al": 2.76, "B": 2.1, "N": -2.16, "O": -1.85, "Si": 3.31}}, "notes_on_the_results": {"caution": ["In this cell, as last relaxed in r²SCAN+rVV10 by our DFT code, boron has only two neighbours within 2 Å at 1 of 8 sites. The learned potential's fast quench often leaves such atoms, which a real glass needn't have. In r²SCAN+rVV10, cells with them typically have a harmonic mode at 1,800 to 2,100 cm⁻¹, which cells without them lack."]}, "run_times": ["r²SCAN+rVV10 relaxation, perturbation theory with a field and Allen–Feldman sums in our DFT code (97 atoms): 300 s on 16 vCPUs (AMD EPYC)."]}